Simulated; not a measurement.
{"formula": "SnSe", "space_group": "Pnma", "property": "point defect", "of": {"defect": "interstitial Se"}, "method": {"name": "HSE06 supercell at one k-point, with the atoms relaxed from where r²SCAN+rVV10 left them after a search in PBEsol, and corrected for its size, with r²SCAN+rVV10's changes of energy in a larger supercell of 96 atoms", "program": "VASP 6.6.1, with our DFT code for the band gap and the permittivities, and pydefect 0.10.1 for the correction", "known_error": "This sort of defect wasn't checked systematically, but donors' levels deeper than 0.1 eV were 0.3 eV from measured ones on average, and anion vacancies' 0.5 eV; those tests had no larger supercell and no relaxation in the hybrid."}, "notes": ["Charges from +2 to −2 were calculated, in a supercell of 48 atoms whose images lie 10.0 Å apart. There, at one mean-value k-point, away from Γ, VASP relaxed 23 defect structures with PBEsol, and then, with r²SCAN+rVV10, the best at each charge that the defect held. A relaxation stops, often at its first step in the second functional, once it is predicted to gain under 4 meV more in the first or 8 meV in the second, and that gain is counted. One that runs out of steps may have up to 50 meV left. The size correction (after Kumagai and Oba) uses a static permittivity of 26 to 37 by axis.", "Each charge's spin was chosen in PBEsol, at a k-point that splits degenerate levels, so a higher one may be the true one. Only the nearest neighbours are listed, so longer bonds may be left out."], "caution": "Some of these results are doubtful; see the notes after them.", "structure": {"cell": {"a": 11.528, "b": 4.121, "c": 4.577}, "sites": [["Sn", "4c", 0.1179, 0.25, 0.1162], ["Se", "4c", 0.3536, 0.25, 0.0145]], "relaxed_in": "r²SCAN+rVV10", "starting_structure": "a calculated one from the Materials Project"}, "values": {"host_band_gap_eV": 1.04, "stable_charges": null, "transition_levels": [{"charges": "0/-2", "above_valence_band_eV": 0.89, "below_conduction_band_eV": 0.15}]}, "ground_state": {"method": "r²SCAN+rVV10", "program": "our DFT code", "energy_above_hull_meV_per_atom": 0, "magnetic_order": "none"}, "notes_on_the_results": {"notes": ["VASP then relaxed the perfect cell and five of the defect's structures in HSE06, on the same lattice but without dispersion forces. The perfect cell's atoms moved by up to 0.02 Å, which gained 0.01 eV, and the defect's structures were given the same moves beforehand. The valence-band top is the perfect cell's highest level, moved by r²SCAN's step from its k-point to the true top, and the gap of 1.0 eV is HSE06's by our DFT code. These values leave out spin–orbit coupling, which narrows the ground state's gap by 0.03 eV.", "A carrier is widely spread in the hybrid. In so small a cell its exchange with itself and the size correction then make its level too deep, so that isn't settled.", "A charge of +2 isn't counted, since its last carriers are probably the band's own, which only so small a cell holds near the defect.", "With r²SCAN+rVV10, VASP also relaxed the states that are stable or nearly so in a larger supercell, of 96 atoms whose images lie 14.7 Å apart, and corrected them likewise. That changed their energies by +0.41 eV at +2, +0.31 eV at +1, +0.29 eV at 0, +0.15 eV at −1 and +0.08 eV at −2. HSE06 wasn't run in that cell, and its energies at those charges are given the same changes. A still larger cell might move a level by up to as much again, either way.", "As the Fermi level rises through the gap, the defect's charge seems to go from +2 to 0, then −2. (+2/0) isn't settled, and came out 0.10 eV above the valence-band top and 0.94 eV below the conduction-band bottom. It takes more than one electron at once (negative U), and there the charge +1 lies at most 0.10 eV higher (as 0 with a free hole). (0/−2) lies 0.89 eV above the valence-band top and 0.15 eV below the conduction-band bottom. It takes more than one electron at once (negative U), and there the charge −1 lies 0.21 eV higher.", "Counting from the valence-band top, the study from r²SCAN+rVV10's energies, in the same gap, has (0/−2) at 0.84 eV.", "At a charge of −2, it has 3 Sn at 2.53 to 2.83 Å, and one Sn atom has moved 1.4 Å away from it. At a charge of 0, it has 2 Se at 2.35 to 2.86 Å and 1 Sn at 2.69 Å, and one Se atom has moved 1.0 Å away from it. At a charge of +2, it has 2 Se at 2.38 to 2.76 Å and 2 Sn at 2.71 to 2.87 Å, and one Se atom has moved 0.9 Å away from it.", "The defect's own relaxation in HSE06 gained 0.03 eV at +2, 0.01 eV at 0, 0.03 eV at −1 and 0.03 eV at −2. At a charge of +2 a carrier has a wide orbital, which in so small a cell gains up to 0.10 eV too much by exchange with itself, so it may be bound that much less.", "The following capture's numbers are only for information, and aren't settled, since one of its two states isn't counted as stable. At a charge of −2 the defect can capture a hole from the valence-band top, which frees 0.68 eV. The atoms then move, by 4.6 amu^½ Å in mass-weighted distance, and give 0.32 eV to phonons, so the emission peaks at 0.37 eV. Of that relaxation, 0.06 eV is the correction for the cell's size, mostly for the ions' polarisation beyond it. The motion and its forces are only those within the cell. By the forces that set off that motion, the phonons' mean energy is 14 meV, and so the Huang–Rhys factor is 23. That makes the band 0.16 eV wide at half its height in the cold, and 0.31 eV at 300 K. The two states' parabolas cross 0.11 eV up, which is the classical barrier to capture without light. Any error in HSE06's gap passes into these energies. This capture is at the level (−1/−2), 0.68 eV above the valence-band top and 0.36 eV below the conduction-band bottom. That isn't among the levels above, since the state at a charge of −1 misses being stable by 0.21 eV where it comes nearest. In that state, with one unpaired electron and 60% of the atoms' spin on one Sn and three Se, it has 3 Sn at 2.48 to 2.84 Å, and one Sn atom has moved 1.2 Å away from it.", "That near the valence-band top, and at so high a charge, (+2/0) may not lie in the gap at all, given the error of the correction for the cell's size. That near the conduction-band bottom, and at so high a charge, (0/−2) may not lie in the gap at all, given the error of the correction for the cell's size. Not every starting structure settled in the search for a distortion that traps a hole at a charge of −2, so a lower state at a charge of −1 may have been missed.", "These further numbers aren't settled. A state at a charge of +1 isn't counted, since a carrier is held only weakly or loosely, and a distortion that wasn't calculated might trap it. If it is counted, then by HSE06's own states, at +2, +1, 0, −1 and −2, (+2/+1) lies 0.05 eV above the valence-band top, and (+1/0) lies 0.14 eV above the valence-band top. The energy of so spread a hole depends on the cell. At its one k-point, the perfect crystal's highest filled level lies 0.09 eV below the valence-band top, and the hole gains up to 0.10 eV by exchange with itself.", "The remaining notes are on the crystal's structure and ground state.", "At its size, the gap in r²SCAN+rVV10 is typically 20 to 40% too narrow, by our tests, and can be under half the real one."]}, "run_times": {"this_property": ["Our DFT code, r²SCAN single point, 2 runs (8 atoms): 13 s (192 k-points) and 19 s (48 k-points) on 4 vCPUs.", "Our DFT code, r²SCAN single point with band energies, 4 runs (8 atoms): from 7 s (96 k-points, bands at 4 k-points) to 11 s (48 k-points, bands at 50 k-points) on 4 vCPUs, summing to 35 s.", "Our DFT code, HSE06 single point with band energies (8 atoms, 72 k-points, bands at 7 k-points): 93 s on 16 vCPUs (AMD EPYC).", "Our DFT code, r²SCAN DFPT Γ-point phonons, permittivity and Born charges with their ground state (8 atoms, 100 k-points, 440-point k-mesh for the density and further k-points of its own for the field's response): 1.7 min on 16 vCPUs (AMD EPYC).", "pydefect, finite-size charge corrections, 30 runs: 2 to 3 s each on 4 vCPUs, summing to 76 s.", "Its runs, timed or not, include those on the perfect crystal, and the semilocal search for the defect's structures."]}}